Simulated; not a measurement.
{"formula": "GdScS3", "space_group": "Pnma", "property": "an insulator's band gap by Slater's half-occupation idea, a semilocal stand-in for GW", "method": {"name": "the DFT-1/2 method, starting from the crystal as relaxed in r²SCAN", "program": "VASP 6.6.1; Quantum ESPRESSO 7.5 for the free atoms' tabulated potentials", "run_in": "PBEsol-1/2", "in_general": "Ferreira, Marques and Teles's method (2008) adds to PBEsol the change in an atom's potential on losing half an electron, cut off to give the widest gap. It is self-consistent, without spin–orbit coupling. Against Tran and Blaha's measured gaps (2017), ours average 0.3 eV too wide for 32 semiconductors (at worst 1.0), and too narrow for five wide-gap oxides (0.5), seven wide-gap halides (1.0), and copper(I) oxide and halides (0.9). Quantum ESPRESSO's atomic code gives that change in the potential, and VASP the levels. Our own scripts trim the change, add it to the PAW data, choose the shells and radii, and find the band edges.", "caveats": ["The method is poor for magnets. In our tests the gaps of Fe₂O₃, MnO and NiO lay 0.6, 1.6 and 3.3 eV under the measured ones, Cr₂O₃'s wasn't widened, and CoO's and EuO's stayed closed. Both spins have the same correction here, but Doumont, Tran and Blaha (2019) did little better on the first five with one that depends on the spin. It can also err the other way: ferromagnetic GdN got a least direct gap of 1.9 eV, for a measured optical gap of 0.9 (Trodahl et al., 2007).", "Its base functional and its rule for d shells were kept here partly because the alternatives overshot measured gaps further, and this crystal may have been among those compared."]}, "notes": ["The method is poor for magnets. In our tests the gaps of Fe₂O₃, MnO and NiO lay 0.6, 1.6 and 3.3 eV under the measured ones, Cr₂O₃'s wasn't widened, and CoO's and EuO's stayed closed. Both spins have the same correction here, but Doumont, Tran and Blaha (2019) did little better on the first five with one that depends on the spin. It can also err the other way: ferromagnetic GdN got a least direct gap of 1.9 eV, for a measured optical gap of 0.9 (Trodahl et al., 2007)."], "structure": {"cell": {"a": 7.055, "b": 9.525, "c": 6.418}, "sites": [["Gd", "4c", 0.0993, 0.25, 0.4611], ["Sc", "4a", 0, 0, 0], ["S", "4c", 0.4549, 0.25, 0.6396], ["S", "8d", 0.1855, 0.5681, 0.6769]], "relaxed_in": "r²SCAN", "starting_structure": "a measured one from the Crystallography Open Database"}, "values": {"band_gap_in_PBEsol-1/2_in_eV": 2.47, "excess_of_the_least_direct_gap_over_the_band_gap_in_PBEsol-1/2_in_eV": 0}, "notes_on_the_results": {"notes": ["Band gap in PBEsol-1/2, by VASP, on the structure and in the magnetic order that r²SCAN gave: 2.47 eV, direct, at Γ.", "In plain PBEsol, the valence top's projection on the atoms' orbitals is 95% S p. Half an electron was taken from S 3p.", "The radius was scanned on a coarser k-mesh, where plain PBEsol gives a gap of 1.14 eV. With S 3p's potential cut off at 1.83, 2.14 and 2.51 Å, the gap is 2.28, 2.48 and 2.12 eV, so 2.10 Å was taken, at the peak of a curve through those.", "With the correction, the projection is 97% S p at the valence top, and 97% Gd f at the conduction bottom.", "Band gap in r²SCAN itself, by our DFT code in the ground state: 2.09 eV, direct, at Γ.", "Moments within atomic spheres in PBEsol-1/2: Gd 6.93 μB (r²SCAN has 6.97)."]}, "run_times": {"this_calculation": ["VASP, PBEsol-1/2 ground state and band-edge search, with the coarser runs that choose the correction (20 atoms, 24 k-points, spin-polarised): 42 min on 16 vCPUs (AMD EPYC)."]}}